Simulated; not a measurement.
{"formula": "C16H12CdN10O6", "space_group": "P-1", "property": "band gap under pressure", "method": {"name": "r²SCAN+rVV10, from cells of slightly less and more volume with the shape and atoms relaxed, at 0 K", "program": "dft", "known_error": "In our tests of r²SCAN on nine mostly stiff crystals without moments, the gap's dE/d ln V was on average 1.0 eV from the measured one and its dE/dP 7 meV per GPa, though a soft crystal's error per GPa can be many times that."}, "notes": ["Its molecules, chains or layers are only weakly bound to one another, so the modulus, and any slope per GPa, is rough.", "The remaining notes are on the crystal's structure and ground state.", "The gap in r²SCAN+rVV10 is typically 20 to 30% too narrow, by our tests."], "caution": "Some of these results are doubtful; see the notes after them.", "values": {"gap_slope_with_pressure_meV_per_GPa": -59.5, "gap_slope_with_log_volume_eV": 0.85, "least_direct_gap_slope_with_log_volume_eV": 0.6, "hydrostatic_bulk_modulus_GPa": 14.3}, "structure": {"cell": {"a": 7.627, "b": 7.358, "c": 9.392, "alpha": 81.18, "beta": 66.37, "gamma": 80.09}, "sites": [["Cd", "1a", 0, 0, 0], ["C", "2i", 0.1793, 0.8366, 0.4277], ["C", "2i", 0.2336, 0.4165, 0.7424], ["C", "2i", 0.2289, 0.2614, 0.0746], ["C", "2i", 0.3753, 0.5254, 0.7142], ["C", "2i", 0.3801, 0.7406, 0.3645], ["C", "2i", 0.4494, 0.7739, 0.9683], ["C", "2i", 0.4698, 0.1586, 0.6642], ["C", "2i", 0.4333, 0.5535, 0.3361], ["O", "2i", 0.1496, 0.1302, 0.7456], ["O", "2i", 0.1395, 0.5081, 0.3429], ["O", "2i", 0.3273, 0.2674, 0.3838], ["N", "2i", 0.0728, 0.2254, 0.1053], ["N", "2i", 0.2824, 0.2339, 0.7186], ["N", "2i", 0.2962, 0.8444, 0.9776], ["N", "2i", 0.2892, 0.4353, 0.3567], ["N", "2i", 0.3908, 0.3224, 0.0371], ["H", "2i", 0.0814, 0.4647, 0.7848], ["H", "2i", 0.0851, 0.7529, 0.5259], ["H", "2i", 0.1165, 0.8602, 0.3394], ["H", "2i", 0.1803, 0.9687, 0.4656], ["H", "2i", 0.3347, 0.6699, 0.736], ["H", "2i", 0.4917, 0.0136, 0.6462]], "relaxed_in": "r²SCAN+rVV10", "starting_structure": "a measured one from the Crystallography Open Database"}, "ground_state": {"method": "r²SCAN+rVV10", "program": "dft", "energy_above_hull_meV_per_atom": 473, "band_gap_eV": 2.23, "magnetic_order": "none"}, "notes_on_the_results": {"notes": ["With 2% less and more volume (steps of 0.02 in ln V), and the shape and atoms relaxed, the pressure changes by +0.31 and −0.26 GPa, which is a bulk modulus of 14.3 GPa. Each 1% of volume changes a by 0.05%, b by 0.39% and c by 0.49%, and the angles too.", "The r²SCAN+rVV10 gap changes by −19 meV when squeezed and by +15 meV when stretched, so dE/d ln V is 0.85 eV and dE/dP is −59.5 meV per GPa.", "The least direct gap changes by −12 meV when squeezed and by +12 meV when stretched, so its dE/d ln V is 0.60 eV and its dE/dP is −42.1 meV per GPa.", "A slope of under 1 eV in the volume is within the method's error, so even its sign is unsure.", "The remaining notes are on the crystal's structure and ground state.", "The crystal's relaxation moved far from the starting structure.", "Its volume ends 8% smaller than in the measured structure from which it began. The calculation leaves out thermal and zero-point expansion."]}, "run_times": {"this_property": ["r²SCAN+rVV10 relaxation in a fixed cell, 11 runs (45 atoms, 96 k-points): from 29 s (1 step) to 2.0 min (9 steps) on 16 vCPUs (AMD EPYC), summing to 12 min.", "r²SCAN+rVV10 single point with band energies, 3 runs (45 atoms, bands at 80 k-points): from 14 s to 19 s (both of those: 3×3×3 k-mesh) on 16 vCPUs (AMD EPYC), summing to 48 s.", "Together these used 3.4 vCPU-hours."]}}